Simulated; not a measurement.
{"formula": "CsZnGaAs2", "space_group": "C2/m", "property": "Bader charges", "method": {"name": "r²SCAN+rVV10, with Bader's analysis of the density", "program": "our DFT code", "known_error": "In our tests on over 100 crystals, our DFT code's and VASP's mean charges of an element differed by 0.01 e in the median, and by about 0.3 e at most, in perchlorates, where our DFT code's match a calculation with all the electrons."}, "notes": ["A Bader charge is not an oxidation state: in a salt it's usually smaller, and in an alloy it also counts how the atoms share the space.", "Our own script averages the atoms' charges, and gives any maximum of the density on a bond between two like atoms of a non-metal or metalloid to those atoms."], "caution": "The crystal's structure or ground state is in some doubt; see the notes after the results.", "structure": {"cell": {"a": 13.335, "b": 4.103, "c": 10.227, "beta": 98.3}, "sites": [["Cs", "4i", 0.1518, 0, 0.1574], ["Zn", "4i", 0.1775, 0, 0.5692], ["Ga", "4i", 0.4496, 0, 0.3309], ["As", "4i", 0.1169, 0, 0.7914], ["As", "4i", 0.3725, 0, 0.5587]], "relaxed_in": "r²SCAN+rVV10", "starting_structure": "a calculated one from the Alexandria database"}, "values": {"mean_charges_e": {"Cs": 0.75, "Zn": 0.55, "Ga": 0.68, "As": -0.99}, "mean_basin_volumes_Å3": {"Cs": 38.9, "Zn": 15.0, "Ga": 17.2, "As": 32.9}}, "ground_state": {"method": "r²SCAN+rVV10", "program": "our DFT code", "energy_above_hull_meV_per_atom": 54, "magnetic_order": "none"}, "notes_on_the_results": {"notes": ["The remaining notes are on the crystal's structure and ground state.", "The crystal lies 54 meV per atom above another structure of this formula, one from our own calculations in space group P2_1/c.", "At its size, the gap in r²SCAN+rVV10 is typically 20 to 40% too narrow, by our tests, and can be under half the real one."]}, "run_times": {"this_property": ["Our DFT code, r²SCAN+rVV10 single point with Bader charges (10 atoms, 144 k-points): 24 s on 16 vCPUs (Intel Xeon)."]}}